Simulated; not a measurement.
{"property": "local vibrational modes of a defect", "host": "germanium", "formula": "Ge", "defect": "Al on a site of Ge paired with an interstitial F", "symbol": "Al_Ge–F_i", "charge": "-2", "space_group_of_the_host": "Fd-3m", "series": ["Local modes of an interstitial F paired with another defect, in germanium", "Local modes of Al_Ge–F_i in germanium, by charge", "Local modes of Al_Ge–F_i(-2) across hosts"], "method": "Every value is calculated by DFT, and not measured, in the plane-wave PAW program VASP 6.6.1, and is in the meta-GGA r²SCAN unless it's under another method's name. The cell has 64 sites, on the measured lattice (at 298 K, doi:10.1107/S0021889875010965), with a shifted 2×2×2 k-mesh, a cutoff of 500 eV and the PAW files Al, F_GW_new and Ge_d. Its charge has a uniform background, and its forces no correction for that. Each run began with a rough one in PBEsol, from neutral atoms, whose mismatch in charge can set off a BRMIX warning there. The form and spin that it starts from were the lowest at this charge in HSE06, in a search of many sites, shapes and spins in our DFT code, on an earlier build, in which this charge is stable for some Fermi levels. That leaves out states whose carrier spreads into the host's bands. Such a search misses a lower form in about 4% of cases. r²SCAN relaxed that start, and moved each light atom (F#2 and Al#1) by ±0.02 Å along three axes. The other force constants began as the perfect supercell's in r²SCAN, with guessed springs for new bonds. Those that a local mode needs were then calculated, by further moves along it, until at least 95% of it lay along calculated moves. That analysis is by our own code. To compare methods, r²SCAN, the screened hybrid HSE06 and the GGAs PBEsol and RPBE were each set to relax the defect in a cell of 64 sites with one k-point, and to move it there along the highest of those modes, up to three (only the highest of a degenerate set), allowing for a small change in their shape. All keep that one lattice. Each method's own would change its values. There is no dispersion term, spin–orbit coupling, temperature or zero-point expansion of the lattice.", "lab_check": "For modes of heavier atoms, r²SCAN passed a check against 45 measured lines in semiconductors, with none in an oxide. It found no mode for one. Its harmonic values of the rest were 2.0% off on average and 9% at worst, and its changes between defects in one host were 8% off, with the right sign in 269 of the 270 that were over 3%. HSE06 was about 2% off, and PBEsol and RPBE 3 to 4% too low. Over both H and heavier atoms, 45 isotope shifts were 4.6% off. Most of the measured lines were read in abstracts, reviews and tables, and no mode in a gap of the host's bands was among them.", "known_error": "No larger cell was tried in this host. In silicon, a cell of this size with this k-mesh mostly gave wavenumbers up to 3% lower than one of 216 sites, and another structure for H beside Pt or Ag. Harder PAW files at 950 eV changed 115 defects' modes by 0.5% on average and 7% at most. Moving every atom changed three defects' by at most 0.2%. A mode near a band's edge can count as local in one cell and not in another, and one can be missed if it's weakly localised, above all in a gap, or if it lies mostly on a displaced neighbour. Under 1,000 cm⁻¹ HSE06's values, which come from its forces, are now and then rough. ", "definitions": "A local mode here lies outside the perfect crystal's phonon bands (over 1% above their top, or in a gap and 2.5% clear of them), and has at least 30% of its kinetic energy on the light atoms and their neighbours. The defect's other atoms may have modes of their own, which are given apart, and only where they were calculated and lie over 2% above the bands. The point group is that of the atoms within about 3 Å of the defect, to 0.05 Å. Modes that it makes degenerate are given as one, at their mean, since the cell's shape and its k-points can split them, and can lower the point group too. Wavenumbers are harmonic unless they're called anharmonic, and are for each element's commonest isotope. Whether a mode shows in infrared absorption or Raman scattering isn't calculated. A light atom's force constants and own wavenumbers are with every other atom held, along its three principal axes, and aren't lines of a spectrum. Its quartiles are those of the wavenumbers among which its kinetic energy along that axis is shared once all atoms move. Inside the host's bands these are rough, since they rest mostly on the perfect crystal's force constants, and are no sharp lines. A small v is a vacancy.", "notes": ["In the search this charge was not stable in r²SCAN, so it may not occur in equilibrium."], "structure_in_r²SCAN": {"shape": "One Al lies 0.39 Å from a 4-fold site of Ge, with 1 F at 1.80 Å and 4 Ge at 2.44 to 2.57 Å. One F lies between the sites, with 1 Al at 1.80 Å and 9 Ge at 2.59 to 2.96 Å. Those two atoms are 1.80 Å apart.", "point_group": "C3v", "atoms_Å": {"Al#1": "0.000 0.000 0.000", "F#2": "1.038 1.039 -1.040", "Ge#3": "1.194 1.195 1.762", "Ge#4": "-1.762 1.195 -1.195", "Ge#5": "1.195 -1.762 -1.194", "Ge#6": "-1.486 -1.486 1.487", "Ge#7": "-0.300 2.605 -2.604", "Ge#8": "2.604 -0.301 -2.604", "Ge#9": "2.604 2.604 0.301", "Ge#10": "1.174 1.174 -3.988", "Ge#11": "1.174 3.989 -1.174", "Ge#12": "3.988 1.174 -1.174"}, "largest_force_left_eV/Å": 0.009}, "electrons_in_r²SCAN": {"net_spin_μB": 0, "least_gap_within_one_spin_at_the_k_point_eV": 0.78, "energies_of_other_net_spins_above_it_unrelaxed_with_64_sites_and_one_k_point_eV": {"2 μB": 0.8}}, "top_of_the_host's_phonon_bands_in_r²SCAN": "297 cm⁻¹, from the force constants of a perfect cell of 216 sites.", "local_modes": [{"r²SCAN_wavenumber_cm⁻¹": 515, "degeneracy": 1, "lies": "74% above the host's phonon bands", "motion": "It mainly stretches Al#1–F#2.", "shares_of_its_kinetic_energy": {"F#2": 0.56, "Al#1": 0.42}, "moves_for_a_longest_of_1": {"Al#1": "-0.42 -0.42 0.42", "F#2": "0.58 0.58 -0.58", "Ge#6": "0.03 0.03 -0.03"}, "changes_of_bonds_with_those_moves": {"Al#1–F#2": 1.73, "F#2–Ge#7": -0.38, "F#2–Ge#8": -0.38, "F#2–Ge#9": -0.38, "F#2–Ge#4": 0.54, "F#2–Ge#5": 0.54, "F#2–Ge#3": 0.55, "F#2–Ge#10": -0.63, "F#2–Ge#11": -0.63, "F#2–Ge#12": -0.63, "Al#1–Ge#4": 0.14, "Al#1–Ge#3": 0.13, "Al#1–Ge#5": 0.13, "Al#1–Ge#6": -0.78}, "direction_of_F#2's_move": "0° from a ⟨111⟩ direction", "by_method_with_64_sites_and_one_k_point_cm⁻¹": {"r²SCAN": 539, "HSE06": 523, "PBEsol": 511, "RPBE": 506}, "methods'_range_as_%_of_their_mean": 6.5}, {"r²SCAN_wavenumber_cm⁻¹": 393, "degeneracy": 2, "split_in_this_cell_into_cm⁻¹": [393, 393], "lies": "32% above the host's phonon bands", "shares_of_its_kinetic_energy": {"Al#1": 0.78, "Ge#4": 0.07, "Ge#3": 0.07, "Ge#5": 0.07}, "by_method_with_64_sites_and_one_k_point_cm⁻¹": {"r²SCAN": 395, "HSE06": 397, "PBEsol": 386, "RPBE": 394}, "methods'_range_as_%_of_their_mean": 3.0}], "light_atoms_in_r²SCAN": [{"atom": "F#2", "neighbours_Å": {"Al#1": 1.799, "Ge#7": 2.587, "Ge#8": 2.587, "Ge#9": 2.588, "Ge#4": 2.808, "Ge#5": 2.81, "Ge#3": 2.81, "Ge#10": 2.955, "Ge#11": 2.956, "Ge#12": 2.956}, "principal_axes": [{"axis": "-0.58 -0.58 0.58", "force_constant_eV/Å²": 11.9, "own_wavenumber_cm⁻¹": 413, "quartiles_cm⁻¹": [240, 520, 520]}, {"axis": "0.34 0.48 0.81", "force_constant_eV/Å²": 3.89, "own_wavenumber_cm⁻¹": 236, "quartiles_cm⁻¹": [210, 240, 250]}, {"axis": "-0.74 0.66 -0.08", "force_constant_eV/Å²": 3.86, "own_wavenumber_cm⁻¹": 235, "quartiles_cm⁻¹": [210, 230, 250]}]}, {"atom": "Al#1", "neighbours_Å": {"F#2": 1.799, "Ge#4": 2.441, "Ge#3": 2.441, "Ge#5": 2.441, "Ge#6": 2.575}, "principal_axes": [{"axis": "-0.57 -0.58 0.58", "force_constant_eV/Å²": 13.7, "own_wavenumber_cm⁻¹": 372, "quartiles_cm⁻¹": [220, 260, 520]}, {"axis": "-0.61 -0.17 -0.77", "force_constant_eV/Å²": 12.5, "own_wavenumber_cm⁻¹": 355, "quartiles_cm⁻¹": [390, 390, 390]}, {"axis": "-0.55 0.79 0.26", "force_constant_eV/Å²": 12.5, "own_wavenumber_cm⁻¹": 355, "quartiles_cm⁻¹": [390, 390, 390]}]}], "bonds_by_method_with_64_sites_and_one_k_point_Å": {"Al#1–F#2": {"r²SCAN": 1.788, "HSE06": 1.795, "PBEsol": 1.806, "RPBE": 1.817}}, "host_crystal": {"primitive_cell_Å": ["0.0000 2.8289 -2.8289", "-2.8285 -2.8288 0.0000", "0.0000 2.8289 2.8289"], "supercell_matrices": {"64 sites": [[2, 4, 2], [2, 0, 2], [2, 0, -2]]}}, "run_times": ["r²SCAN relaxation, force constants and local modes, in VASP, in the small cell, on a 2×2×2 k-mesh (65 atoms): 11,838 s on 32 vCPUs (AMD EPYC).", "r²SCAN relaxation and displacements, in VASP, in the small cell (65 atoms): 2,422 s on 16 vCPUs (AMD EPYC).", "HSE06 relaxation and displacements, in VASP, in the small cell (65 atoms): 2,796 s on 32 vCPUs (Intel Xeon).", "PBEsol relaxation and displacements, in VASP, in the small cell (65 atoms): 692 s on 16 vCPUs (Intel Xeon).", "RPBE relaxation and displacements, in VASP, in the small cell (65 atoms): 621 s on 16 vCPUs (AMD EPYC).", "r²SCAN single point at another spin, in VASP, in the small cell (65 atoms): 224 s on 32 vCPUs (Intel Xeon)."]}